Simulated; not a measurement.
{"fragment": "CH3C(CH3)NH", "formula": "C3H7N", "face": "TiN(100)", "about": "Part of a network of reactions for the thermal atomic layer deposition of TiN on itself. The slab was cut from the crystal at rev-vdW-DF2's lattice (a = 4.230 Å), and is 6.4 Å thick, with its lowest 50% of atoms held and N and Ti outermost. In rev-vdW-DF2 it had the lowest surface energy of 6 endings with the film's own formula, of 6 low-index faces that aren't polar, each in its smallest cell. In rev-vdW-DF2's tests of this slab with Cl, CO and an adatom, a finer k-mesh than the energies' moved an energy of adsorption by up to 0.03 eV (1.4%), a wider cell (where the site was the same) by 0.010 eV (0.5%), and more held layers by 0.12 eV (6.2%), where the percentages are of those energies' mean size. Its low work function can bring the program's warning of density in the vacuum, but 7.5 Å more vacuum moved the energies of NH₃, NH₂ and Br by under 0.001 eV (0.1% of their binding). Vibrations are taken on a rigid slab, so by the reduced mass the stretch of a bond to one of its N, other than H's, can be a quarter or more too low.", "method": "Plane-wave PAW DFT. rev-vdW-DF2 made the structures and vibrations, from starts that learned potentials proposed, and r²SCAN+rVV10, optB88-vdW and RPBE are single points on those structures. optB88-vdW is close kin to rev-vdW-DF2, so their agreement shows little, and RPBE has no dispersion, so it binds large fragments too weakly. A star marks what is adsorbed. Each fragment is alone in its cell on a clean face, where a film that grows is crowded and rough. Energies are electronic, with no zero-point energy unless they say so. The slab is Ti48N48, with its lowest 48 atoms held, in a cell of 1.07 nm² by 25 Å, with a dipole correction. Its k-mesh is 2×2 shifted for structures and 3×3 for energies, which are extrapolated from a Gaussian smearing of 0.2 eV. Each energy had a search for lower electronic states. rev-vdW-DF2's also tested for a magnet, and the other methods have spin only where it found one. Free molecules and solids were relaxed in rev-vdW-DF2 too, in cells and meshes of their own, and each method has one cutoff for them and the slab. Atoms count as bonded within 1.22 times the sum of their covalent radii plus 0.1 Å, and hollows of different stacking aren't told apart. Wavenumbers are with the slab held still, so by the reduced mass the stretch of a bond to one of its atoms is too low, by up to about half where that atom is much the lighter.", "search": "The learned potential PET-MAD relaxed 112 starts, which were made by docking it at random sites. It then tried 64 changes to the lowest. Another learned potential relaxed 144 more starts. DFT relaxed 3 of the proposed structures.", "known_errors": ["Against 9 binding energies of H, O and small molecules on Ru, Rh and Ir, derived from measurements, the mean absolute error was 0.33 eV (29% of the mean size) in rev-vdW-DF2, 0.49 (43%) in r²SCAN+rVV10, 0.33 (29%) in optB88-vdW and 0.29 (25%) in RPBE. In rev-vdW-DF2, all of them were too strong. RPBE's error is mostly that of NH₃ and two alkanes, which it binds too weakly or not at all. In rev-vdW-DF2, 7 differences between them of over 0.2 eV (0.61 on average) were 25% off, and 100% had the right sign. So rev-vdW-DF2 missed our pass mark (0.2 eV and 25%, with differences under 50% off and 85% right in sign). Trends between faces are barely tested. No measured case had a halogen, a precursor or a large ligand, or was on Mo or a compound.", "A random 75 early fragments were searched again, about three times as hard and from another seed. In rev-vdW-DF2 that found a state over 0.1 eV lower (3% of a mean formation energy) in 6 of them, by at most 0.8 eV. The larger ones among them had had about 50 to 65 starts on PET-MAD, where later ones have 112."], "adsorption_energy_eV": {"reaction": "CH3C(CH3)NH(g) → CH3C(CH3)NH*", "rev-vdW-DF2": -1.04, "r²SCAN+rVV10": -1.15, "optB88-vdW": -1.13, "RPBE": -0.27, "range": "0.88 eV, 98% of their mean size (0.11 eV without RPBE)", "signs": "agree"}, "formation_energy_eV": {"reaction": "3 CH4(g) + NH3(g) → CH3C(CH3)NH* + 4 H2(g)", "rev-vdW-DF2": 2.09, "r²SCAN+rVV10": 2.37, "optB88-vdW": 1.95, "RPBE": 3.21, "range": "1.26 eV, 52% of their mean size (0.42 eV without RPBE)", "signs": "agree"}, "desorption": {"about": "Whole, by detailed balance with an ideal gas, assuming that every collision sticks with no barrier, on 15 sites a nm². It may react sooner. The adsorbate's atoms vibrate harmonically on a rigid slab, with imaginary modes and those under 50 cm⁻¹ raised to that, which understates the entropy of what is loosely bound.", "°C": [200, 300, 400], "rev-vdW-DF2_zero_point_change_on_adsorbing_eV": 0.04, "free_energy_of_adsorption_at_10_Pa_eV": {"rev-vdW-DF2": [0.24, 0.49, 0.74], "r²SCAN+rVV10": [0.13, 0.38, 0.63], "optB88-vdW": [0.15, 0.4, 0.65]}, "log10_rate_constant_per_s": {"rev-vdW-DF2": [6.6, 8.3, 9.5], "r²SCAN+rVV10": [5.4, 7.3, 8.7], "optB88-vdW": [5.6, 7.5, 8.8], "range": [1.2, 1.0, 0.8]}, "unbound_at_this_structure_or_too_weakly_bound_for_a_rate_in": ["RPBE"]}, "in_rev-vdW-DF2": {"bonded": "N to 1 Ti", "bonds_to_the_slab_Å": {"N10–Ti(s)": [2.23]}, "own_bonds_Å": {"C1–C5": 1.5, "C5–C6": 1.5, "C5–N10": 1.29}, "bader_charge_e": -0.07, "bader_charges_e": {"C1": -0.01, "C5": 0.65, "C6": 0.01, "N10": -1.18}, "work_function_eV": {"clean": 3.17, "with_it": 2.34}, "d_band_centre_of_the_bonded_atoms_when_clean_eV": 0.79, "largest_move_of_a_slab_atom_Å": 0.12, "wavenumbers_cm-1": "43 57 69 129 139 174 181 207 397 448 559 786 811 921 973 1044 1060 1134 1322 1353 1374 1409 1417 1429 1448 1600 2910 2931 2973 2978 3009 3025 3322", "structure_Å": "C1 0.00 0.00 3.11; H2 -0.55 -0.27 4.02; H3 -0.10 1.09 2.99; H4 -0.46 -0.50 2.25; C5 1.45 -0.37 3.21; C6 2.11 -0.15 4.54; H7 1.63 -0.77 5.31; H8 3.18 -0.40 4.51; H9 2.00 0.90 4.86; N10 2.08 -0.81 2.18; H11 3.08 -0.99 2.38; Ti(s) 1.85 -0.95 -0.03"}, "run_times": ["a search for a fragment's poses with the learned potential PET-MAD (107 atoms): 554 s on 16 vCPUs (AMD EPYC).", "relaxations with a learned potential, and not DFT (107 atoms): 55 s on one shared H100.", "rev-vdW-DF2 relaxation of a slab, 4 runs (96 to 107 atoms): 72 to 651 s each on 16 vCPUs (AMD EPYC, Intel Xeon).", "rev-vdW-DF2 single point on a slab, with a search for lower electronic states, 3 runs (96 to 107 atoms): 53 to 452 s each on 16 vCPUs (AMD EPYC, Intel Xeon).", "r²SCAN+rVV10 single point on a slab, with a search for lower electronic states, 2 runs (96 to 107 atoms): 141 to 172 s each on 16 vCPUs (AMD EPYC).", "optB88-vdW single point on a slab, with a search for lower electronic states, 2 runs (96 to 107 atoms): 53 to 56 s each on 16 vCPUs (AMD EPYC).", "RPBE single point on a slab, with a search for lower electronic states, 2 runs (96 to 107 atoms): 125 to 191 s each on 16 vCPUs (Intel Xeon).", "rev-vdW-DF2 force constants of an adsorbate by finite differences in the DFT code, 2 runs (107 atoms): 355 to 939 s each on 16 vCPUs (AMD EPYC)."]}